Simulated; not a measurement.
{"formula": "CaHAsO4·H2O", "space_group": "Pbcn", "property": "point defect", "of": {"defect": "interstitial H"}, "method": {"name": "HSE06 supercell at one k-point, with the atoms held where r²SCAN+rVV10 left them after a search in PBEsol, and corrected for its size", "program": "VASP 6.6.1, with our DFT code for the band gap and the permittivities, and pydefect 0.10.1 for the correction"}, "notes": ["Charges from +1 to −1 were calculated, in a supercell of 160 atoms whose images lie 10.5 Å apart. There, at one mean-value k-point, away from Γ, VASP relaxed eleven defect structures with PBEsol, and then, with r²SCAN+rVV10, the best at each charge that the defect held. A relaxation stops, often at its first step in the second functional, once it is predicted to gain under 4 meV more in the first or 8 meV in the second, and that gain is counted. One that runs out of steps may have up to 50 meV left. The size correction (after Kumagai and Oba) uses a static permittivity of 6.5 to 8.1 by axis.", "Only its likeliest places were calculated, so a lower one may have been missed. Only the nearest neighbours are listed, so longer bonds may be left out.", "The remaining notes are on the crystal's structure and ground state.", "The gap in r²SCAN+rVV10 is typically 20 to 30% too narrow, by our tests."], "caution": "Some of these results are doubtful; see the notes after them.", "values": {"host_band_gap_eV": 6.28, "stable_charges": [1, -1], "transition_levels": [{"charges": "+1/-1", "above_valence_band_eV": 4.39, "below_conduction_band_eV": 1.88}]}, "structure": {"cell": {"a": 6.877, "b": 7.885, "c": 15.766}, "sites": [["Ca", "8d", 0.1238, 0.1844, 0.0459], ["H", "8d", 0.0841, 0.1254, 0.6498], ["H", "8d", 0.172, 0.0126, 0.2137], ["H", "8d", 0.1857, 0.236, 0.3118], ["As", "8d", 0.1258, 0.4393, 0.8875], ["O", "8d", 0.0438, 0.303, 0.577], ["O", "8d", 0.0448, 0.3677, 0.364], ["O", "8d", 0.1074, 0.0051, 0.6595], ["O", "8d", 0.2037, 0.0626, 0.465], ["O", "8d", 0.2181, 0.3533, 0.7943]], "relaxed_in": "r²SCAN+rVV10", "starting_structure": "a measured one from the Crystallography Open Database"}, "ground_state": {"method": "r²SCAN+rVV10", "program": "our DFT code", "energy_above_hull_meV_per_atom": 5, "magnetic_order": "none"}, "notes_on_the_results": {"notes": ["VASP then ran HSE06 on four of the defect's structures and on the perfect cell, with the atoms held. Those are the states that were stable in r²SCAN or might become so, and the hybrid hasn't tested any other charge. The valence-band top is the perfect cell's highest level, moved by r²SCAN's step from its k-point to the true top, and the gap of 6.3 eV is HSE06's by our DFT code.", "As the Fermi level rises through the gap, the defect's charge goes from +1 to −1. (+1/−1) lies 4.39 eV above the valence-band top and 1.88 eV below the conduction-band bottom. It takes more than one electron at once (negative U), and there the charge 0 lies 0.73 eV higher.", "Counting from the valence-band top, the study from r²SCAN+rVV10's energies, in the same gap, has (+1/0) at 4.21 eV; (0/−1) at 4.26 eV. That study's energy at a charge of 0 isn't plain r²SCAN's, whose self-interaction tends to spread a carrier. The trapped electron's energy is taken from its orbital, as calculated in the same structure without that carrier. Not all of that study's levels are settled.", "At a charge of +1, it has 1 O at 0.98 Å. At a charge of −1, it has 1 O at 0.98 Å, and one O atom has moved 1.6 Å away from it.", "With self-interaction taken out, the study in r²SCAN traps an electron 2.07 eV from the conduction-band bottom, at a charge of 0. Methods can differ by half an eV or more on such a carrier, even on one structure.", "In r²SCAN+rVV10 the lowest state at a charge of −1 came from the proton's own structure, and lies 0.64 eV below the best from the other starting structures. From +1 to that state the H stays bonded to O, and one H–O bond lengthens from 1.00 to 1.61 Å.", "HSE06 often makes so wide a gap too narrow, by a few tenths of an eV or, in the widest, by over 2 eV, so levels may lie further from one edge or both than is given, and one just inside the true gap may be missed."], "on_the_method": {"known_error": "This sort of defect wasn't checked systematically, but donors' levels deeper than 0.1 eV were 0.3 eV from measured ones on average, and anion vacancies' 0.5 eV."}}, "run_times": {"this_property": ["Our DFT code, r²SCAN single point, 2 runs (80 atoms): 17 s (12 k-points) and 28 s (48 k-points) on 16 vCPUs (AMD EPYC).", "Our DFT code, r²SCAN single point with band energies, 3 runs (80 atoms): from 13 s (30 k-points, bands at 4 k-points) to 34 s (12 k-points, bands at 22 k-points) on 16 vCPUs (AMD EPYC), summing to 66 s.", "Our DFT code, HSE06 single point with band energies (80 atoms, 8 k-points, bands at 1 k-point): 3.0 min on 32 vCPUs (AMD EPYC).", "Our DFT code, r²SCAN DFPT Γ-point phonons, permittivity and Born charges with their ground state (80 atoms, 12 k-points, further k-points of its own for the field's response): 3.4 min on 16 vCPUs (AMD EPYC).", "pydefect, finite-size charge corrections, 26 runs: 2 to 7 s each on 4 vCPUs, summing to 68 s.", "Its runs, timed or not, include those on the perfect crystal, and the semilocal search for the defect's structures."]}}